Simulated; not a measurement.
{"formula": "GdNi4P2", "space_group": "P4_2/mnm", "property": "relaxed structure and formation energy", "method": {"name": "r²SCAN", "program": "dft", "known_error": "On compounds other than oxides and halides in our tests, it missed measured formation enthalpies by 0.06 eV per atom and volumes by 1.6% on average. Its competing phases and elements may have used any of our builds. Put on one zero, their energies agreed within 0.13 meV per atom in nine of ten, but about one magnetic run in fifty ended in another state."}, "notes": ["A learned potential took the relaxation's first steps, and DFT finished it. No distortion of lower symmetry was looked for, except any that an order of spins or orbitals brings, so the crystal may be unstable against one.", "The hull is built from a list of measured and predicted phases of these elements, in the same method. Most of those were relaxed by a learned potential and then loosely by DFT, which in a few left the potential's cell as it was.", "In our tests the cohesive energies of 22 transition metals missed by 0.4 eV per atom on average, and a compound carries its elements' errors in proportion.", "The states at the Fermi level are averaged over about 0.1 eV.", "Our list of phases has no other structure of this formula, so none was compared.", "r²SCAN can choose the wrong magnetic order in a metal."], "structure": {"cell": {"a": 7.098, "c": 3.575}, "sites": [["Gd", "2a", 0, 0, 0], ["Ni", "8i", 0.162, 0.5847, 0], ["P", "4f", 0.2791, 0.2791, 0]], "relaxed_in": "r²SCAN", "before_relaxation": {"source": "a calculated one from the Open Quantum Materials Database", "space_group": "P4_2/mnm", "cell": {"a": 7.1, "c": 3.611}, "sites": [["Gd", "2a", 0, 0, 0], ["Ni", "8i", 0.1618, 0.5856, 0], ["P", "4f", 0.2799, 0.2799, 0]]}}, "values": {"formation_energy_eV_per_atom": -0.828, "energy_above_hull_meV_per_atom": 17, "cohesive_energy_eV_per_atom": 5.03, "band_gap_eV": 0.0, "states_at_fermi_level_per_eV_per_atom": 0.73, "unenhanced_sommerfeld_coefficient_mJ_per_K2_per_mol_of_atoms": 1.73, "density_g_per_cm3": 8.37, "volume_Å3_per_atom": 12.86, "magnetic_order": "antiferromagnetic", "kind_of_order_is_decided_in_this_method": true, "net_moment_μB_per_formula_unit": 0.0, "dimensions_of_bonding": 3, "is_polar": false, "nearest_neighbours_Å": {"Ni–P": 2.3, "Gd–P": 2.8}, "neighbours": {"Gd": "6 P (2 at 2.80 and 4 at 2.85 Å), 12 Ni (8 at 3.05 and 4 at 3.16 Å) and 2 Gd at 3.57 Å [GdP₆ octahedron, angles 78 to 102°]", "Ni": "3 P (2 at 2.30 and 1 at 2.32 Å), 6 Ni (1 at 2.54, 4 at 2.56 and 1 at 2.60 Å) and 3 Gd (2 at 3.05 and 1 at 3.16 Å)", "P": "6 Ni (4 at 2.30 and 2 at 2.32 Å) and 3 Gd (1 at 2.80 and 2 at 2.85 Å)"}, "lowest_mixture_of_other_formulas": [{"formula": "Gd2Ni7P4", "space_group": "Pmn2_1", "share_of_atoms": 0.929, "formation_energy_eV_per_atom": -0.91, "structure_is_by_analogy": true}, {"formula": "Ni", "share_of_atoms": 0.071}], "energy_above_that_mixture_meV_per_atom": 17}, "notes_on_the_results": {"notes": ["Through its 6 P, Gd shares edges with 2 Gd and 12 Ni, and corners with 8 Gd (Gd–P–Gd 141°) and 12 Ni. Through its 3 P, Ni shares edges with 3 Gd and 1 Ni, and corners with 3 Gd and 13 Ni (Ni–P–Ni 67 to 146°).", "The formation energy is relative to ferromagnetic hcp Gd, ferromagnetic fcc Ni and black P (measured enthalpies usually start from red P or else from white P, which lies higher).", "The relaxed crystal is itself among the listed phases, one built by analogy with a form of TbNi₄P₂."]}, "run_times": {"relaxation_and_ground_state": ["r²SCAN single point, 4 runs (14 atoms, spin-polarised): from 19 s (72 k-points) to 26 s (320 k-points, light settings) on 4 vCPUs (AMD EPYC), summing to 87 s.", "r²SCAN single point, 9 runs (spin-polarised): from 10 s (14 atoms, 252 k-points, light settings) to 1.8 min (56 atoms, 4×4×4 k-mesh, light settings) on 16 vCPUs (AMD EPYC), summing to 5.5 min.", "r²SCAN relaxation (14 atoms, 216 k-points, spin-polarised, 4 steps): 16 s on 16 vCPUs (AMD EPYC).", "r²SCAN single point with band energies (14 atoms, 504 k-points, bands at 224 k-points, spin-polarised): 37 s on 16 vCPUs (AMD EPYC).", "Together these used 1.8 vCPU-hours."]}}